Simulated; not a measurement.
{"formula": "SrAgZn", "space_group": "Imm2", "property": "relaxed structure and formation energy", "method": {"name": "r²SCAN", "program": "dft", "known_error": "On alloys and other crystals with few anions or none in our tests, it missed measured formation enthalpies by 0.05 eV per atom and volumes by 1.5% on average. Its competing phases and elements may have used one too. Put on one zero, their energies agreed within 0.13 meV per atom in nine of ten, but about one magnetic run in fifty ended in another state."}, "notes": ["A learned potential took the relaxation's first steps, and DFT finished it. No distortion of lower symmetry was looked for, except any that an order of spins or orbitals brings, so the crystal may be unstable against one.", "The hull is built from a list of measured and predicted phases of these elements, in the same method. Most of those were relaxed by a learned potential and then loosely by DFT, which in a few left the potential's cell as it was.", "In our tests the cohesive energies of 22 transition metals missed by 0.4 eV per atom on average, and a compound carries its elements' errors in proportion.", "The states at the Fermi level are averaged over about 0.1 eV.", "A label such as Sr1 counts that element's sites, in the structure's order.", "The formation energy is relative to fcc Sr (ferromagnetic in r²SCAN, unlike the real metal; the moments lower it by about 8 meV per atom), fcc Ag and hcp Zn."], "structure": {"cell": {"a": 4.69, "b": 7.884, "c": 7.992}, "sites": [["Sr", "2a", 0, 0, 0], ["Sr", "2b", 0, 0.5, 0.0918], ["Ag", "4d", 0, 0.1989, 0.3838], ["Zn", "4d", 0, 0.3164, 0.7134]], "relaxed_in": "r²SCAN", "before_relaxation": {"source": "a calculated one from the Open Quantum Materials Database", "space_group": "Imm2", "cell": {"a": 4.766, "b": 7.859, "c": 8.06}, "sites": [["Sr", "2a", 0, 0, 0], ["Sr", "2b", 0, 0.5, 0.0896], ["Ag", "4d", 0, 0.2001, 0.3819], ["Zn", "4d", 0, 0.3126, 0.7112]]}}, "values": {"formation_energy_eV_per_atom": -0.266, "energy_above_hull_meV_per_atom": 11, "cohesive_energy_eV_per_atom": 2.31, "band_gap_eV": 0.0, "states_at_fermi_level_per_eV_per_atom": 0.54, "unenhanced_sommerfeld_coefficient_mJ_per_K2_per_mol_of_atoms": 1.27, "density_g_per_cm3": 5.86, "volume_Å3_per_atom": 24.63, "magnetic_order": "none", "dimensions_of_bonding": 3, "is_polar": true, "nearest_neighbours_Å": {"Ag–Zn": 2.71, "Sr–Zn": 3.24, "Sr–Ag": 3.27}, "neighbours": {"Sr1": "6 Zn (4 at 3.24 and 2 at 3.39 Å), 6 Ag (2 at 3.44 and 4 at 3.46 Å) and 4 Sr (2 at 4.01 and 2 at 4.02 Å)", "Sr2": "6 Ag (4 at 3.27 and 2 at 3.33 Å), 6 Zn (2 at 3.35 and 4 at 3.56 Å) and 4 Sr (2 at 4.01 and 2 at 4.02 Å)", "Ag": "3 Zn (2 at 2.71 and 1 at 2.79 Å), 1 Ag at 3.14 Å and 6 Sr at 3.27 to 3.46 Å", "Zn": "3 Ag (2 at 2.71 and 1 at 2.79 Å), 1 Zn at 2.89 Å and 6 Sr at 3.24 to 3.56 Å"}, "lowest_mixture_of_other_formulas": [{"formula": "SrAg", "space_group": "Pnma", "share_of_atoms": 0.4, "formation_energy_eV_per_atom": -0.289, "structure_is_from": "the Materials Project"}, {"formula": "SrZn5", "space_group": "Pnma", "share_of_atoms": 0.4, "formation_energy_eV_per_atom": -0.26, "structure_is_from": "the Materials Project"}, {"formula": "SrAg2", "space_group": "Imma", "share_of_atoms": 0.2, "formation_energy_eV_per_atom": -0.287, "structure_is_from": "the Materials Project"}], "energy_above_that_mixture_meV_per_atom": 11}, "notes_on_the_results": {"notes": ["Another structure of this formula, one built by analogy with a form of CaAgZn, in space group C2/m, lies 6 meV per atom above the crystal.", "No lower state came from starting with parallel or opposed spins."]}, "run_times": {"relaxation_and_ground_state": ["The learned potential PET-MAD, first guess at the structure, which DFT may not use (6 atoms): 22 s on 4 vCPUs (AMD EPYC).", "r²SCAN single point, 9 runs: from 12 s (6 atoms, 256 k-points, light settings) to 49 s (12 atoms, 128 k-points, spin-polarised, light settings) on 4 vCPUs (AMD EPYC), summing to 4.0 min.", "r²SCAN single point, 2 runs (12 atoms, 128 k-points, spin-polarised, light settings): 21 to 22 s each on 16 vCPUs (AMD EPYC).", "r²SCAN relaxation (6 atoms, 256 k-points, 5 steps): 35 s on 4 vCPUs (AMD EPYC).", "r²SCAN relaxation (6 atoms, 720 k-points, 6 steps): 18 s on 16 vCPUs (AMD EPYC).", "r²SCAN single point with band energies (6 atoms, 320 k-points, bands at 238 k-points): 22 s on 16 vCPUs (AMD EPYC).", "Together these used 42 vCPU-minutes."]}}